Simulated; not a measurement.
{"formula": "HfTiMo14", "space_group": "Cmmm", "property": "relaxed structure and formation energy", "method": {"name": "r²SCAN", "program": "dft", "known_error": "On alloys and other crystals with few anions or none in our tests, it missed measured formation enthalpies by 0.05 eV per atom and volumes by 1.5% on average. Its competing phases and elements may have used any of our builds. Put on one zero, their energies agreed within 0.13 meV per atom in nine of ten, but about one magnetic run in fifty ended in another state."}, "notes": ["A learned potential took the relaxation's first steps, and DFT finished it. No distortion of lower symmetry was looked for, except any that an order of spins or orbitals brings, so the crystal may be unstable against one.", "The values with spin–orbit coupling rest on a further run, with no atom moved. All the others leave it out.", "The hull is built from a list of measured and predicted phases of these elements, in the same method. Most of those were relaxed by a learned potential and then loosely by DFT, which in a few left the potential's cell as it was.", "In our tests the cohesive energies of 22 transition metals missed by 0.4 eV per atom on average, and a compound carries its elements' errors in proportion.", "The states at the Fermi level are averaged over about 0.1 eV.", "A label such as Mo1 counts that element's sites, in the structure's order.", "The formation energy is relative to hcp Hf, ω-Ti (lower in r²SCAN than its usual form) and bcc Mo.", "Our list of phases has no other structure of this formula, so none was compared."], "values": {"formation_energy_eV_per_atom": -0.049, "energy_above_hull_meV_per_atom": 31, "cohesive_energy_eV_per_atom": 5.67, "band_gap_eV": 0.0, "states_at_fermi_level_per_eV_per_atom": 0.49, "unenhanced_sommerfeld_coefficient_mJ_per_K2_per_mol_of_atoms": 1.15, "density_g_per_cm3": 10.25, "volume_Å3_per_atom": 15.9, "magnetic_order": "none", "formation_energy_with_spin_orbit_eV_per_atom": -0.05, "band_gap_with_spin_orbit_eV": 0.0, "states_at_fermi_level_with_spin_orbit_per_eV_per_atom": 0.49, "dimensions_of_bonding": 3, "is_polar": false, "nearest_neighbours_Å": {"Mo–Mo": 2.68, "Hf–Mo": 2.74, "Ti–Mo": 2.74}, "neighbours": {"Hf": "12 Mo (4 at 2.74, 4 at 2.81 and 4 at 3.18 Å) and 2 Ti at 3.16 Å", "Ti": "12 Mo (4 at 2.74, 4 at 2.79 and 4 at 3.17 Å) and 2 Hf at 3.16 Å", "Mo1, Mo2 and Mo4": "14 Mo (8 at 2.68 to 2.74 and 6 at 3.12 to 3.17 Å)", "Mo3": "2 Hf at 2.74 Å, 2 Ti at 2.74 Å and 10 Mo (4 at 2.75, 2 at 3.16 and 4 at 3.22 Å)", "Mo5": "12 Mo (8 at 2.73 to 2.76 and 4 at 3.16 to 3.17 Å), 1 Ti at 3.17 Å and 1 Hf at 3.18 Å", "Mo6": "12 Mo (6 at 2.68 to 2.76 and 6 at 3.12 to 3.22 Å), 1 Ti at 2.79 Å and 1 Hf at 2.81 Å"}, "lowest_mixture_of_other_formulas": [{"formula": "TiMo15", "space_group": "Cmmm", "share_of_atoms": 0.571, "formation_energy_eV_per_atom": -0.049, "structure_is_by_analogy": true}, {"formula": "TiMo8", "space_group": "I4/mmm", "share_of_atoms": 0.241, "formation_energy_eV_per_atom": -0.084, "structure_is_from": "OQMD"}, {"formula": "HfMo2", "space_group": "Fd-3m", "share_of_atoms": 0.188, "formation_energy_eV_per_atom": -0.166, "structure_is_from": "the Materials Project"}], "energy_above_that_mixture_meV_per_atom": 31}, "structure": {"cell": {"a": 6.329, "b": 8.971, "c": 8.96}, "sites": [["Hf", "2a", 0, 0, 0], ["Ti", "2b", 0.5, 0, 0], ["Mo", "2c", 0.5, 0, 0.5], ["Mo", "2d", 0, 0, 0.5], ["Mo", "4e", 0.25, 0.25, 0], ["Mo", "4f", 0.25, 0.25, 0.5], ["Mo", "8n", 0, 0.2511, 0.2504], ["Mo", "8o", 0.2522, 0, 0.2579]], "relaxed_in": "r²SCAN", "before_relaxation": {"source": "a calculated one from the Alexandria database", "space_group": "Cmmm", "cell": {"a": 6.342, "b": 9.008, "c": 9.001}, "sites": [["Hf", "2a", 0, 0, 0], ["Ti", "2b", 0.5, 0, 0], ["Mo", "2c", 0.5, 0, 0.5], ["Mo", "2d", 0, 0, 0.5], ["Mo", "4e", 0.25, 0.25, 0], ["Mo", "4f", 0.25, 0.25, 0.5], ["Mo", "8n", 0, 0.2509, 0.2505], ["Mo", "8o", 0.2521, 0, 0.2567]]}}, "notes_on_the_results": {"notes": ["No lower state came from starting with parallel spins."]}, "run_times": {"relaxation_and_ground_state": ["The learned potential PET-MAD, first guess at the structure, which DFT may not use (16 atoms): 14 s on 4 vCPUs (AMD EPYC).", "r²SCAN single point, 2 runs (16 atoms): 25 s (32 k-points, spin-polarised) and 26 s (144 k-points, light settings) on 4 vCPUs (Intel Xeon).", "r²SCAN single point, 3 runs (16 atoms): from 15 s (144 k-points, spin-polarised, light settings) to 48 s (864 k-points) on 16 vCPUs (Intel Xeon), summing to 84 s.", "r²SCAN relaxation, 2 runs (16 atoms): 21 s (144 k-points, 6 steps) and 52 s (864 k-points, 4 steps) on 16 vCPUs (Intel Xeon).", "r²SCAN single point with band energies (16 atoms, 180 k-points, bands at 154 k-points): 38 s on 16 vCPUs (Intel Xeon).", "r²SCAN single point with density of states (16 atoms, 108 k-points, 864-point k-mesh for the density of states): 19 s on 16 vCPUs (Intel Xeon).", "r²SCAN+SOC single point with density of states (16 atoms, 108 k-points, 864-point k-mesh for the density of states): 38 s on 16 vCPUs (AMD EPYC).", "Together these used 72 vCPU-minutes."]}}